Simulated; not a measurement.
{"formula": "NaBaP3O9", "space_group": "P2_12_12_1", "property": "an insulator's quasiparticle gap, as photoemission measures it", "method": {"name": "G₀W₀, starting from the crystal as relaxed in r²SCAN", "program": "dft", "settings": {"start": "HSE06"}, "as_run": ["G₀W₀ from HSE06, by the DFT code, on the structure that r²SCAN relaxed in the DFT code, with the screening's full dependence on frequency and without spin–orbit coupling or phonons."], "by_quantity": ["band gap, least direct gap: G₀W₀ from HSE06"], "in_general": "One step of many-body perturbation theory corrects a starting functional's band edges for screened exchange and correlation. Excitons, phonons and spin–orbit coupling, which usually lower absorption edges, are left out. Started from r²SCAN it averaged 0.1 eV above 24 simple solids' measured gaps, and started from HSE06 0.3, scattering by 0.2. From r²SCAN, shallow filled d levels left gaps too narrow, by 1.4 eV in CuCl and 0.5 in ZnO, probably partly because our basis is incomplete. The DFT code calculates the quasiparticle levels. Our own scripts extrapolate them in plane waves and k-points, interpolate the corrections onto the crystal's denser bands, and for heavy atoms may estimate spin–orbit coupling from its effect in r²SCAN."}, "notes": ["G₀W₀ from HSE06, by the DFT code, on the structure that r²SCAN relaxed in the DFT code, with the screening's full dependence on frequency and without spin–orbit coupling or phonons."], "caution": "Some of these results are doubtful; see the notes after them.", "values": {"band_gap_by_G₀W₀_from_HSE06_in_eV": 9.69, "least_direct_gap_by_G₀W₀_from_HSE06_in_eV": 9.69, "excess_of_the_least_direct_gap_over_the_band_gap_by_G₀W₀_from_HSE06_in_eV": 0}, "structure": {"cell": {"a": 5.773, "b": 11.09, "c": 12.32}, "sites": [["Na", "4a", 0.102, 0.0245, 0.3647], ["Ba", "4a", 0.0965, 0.3925, 0.4176], ["P", "4a", 0.09, 0.2996, 0.6854], ["P", "4a", 0.1022, 0.6512, 0.6438], ["P", "4a", 0.115, 0.9121, 0.6292], ["O", "4a", 0.0106, 0.0611, 0.9275], ["O", "4a", 0.0218, 0.999, 0.5481], ["O", "4a", 0.0846, 0.1805, 0.7593], ["O", "4a", 0.0816, 0.4028, 0.7766], ["O", "4a", 0.1062, 0.7785, 0.58], ["O", "4a", 0.1224, 0.8038, 0.8846], ["O", "4a", 0.1576, 0.062, 0.1807], ["O", "4a", 0.169, 0.3741, 0.1943], ["O", "4a", 0.1845, 0.6931, 0.1271]], "relaxed_in": "r²SCAN", "starting_structure": "a measured one from the Crystallography Open Database"}, "notes_on_the_results": {"notes": ["Band gap by G₀W₀: 9.69 eV, direct, at Γ. Other k-points, in another valley or along a flat band, lie so near an edge in energy that whether the gap is direct is too close to tell. Taken at face value, the valence band is about as high at the zone-boundary point k = (0.5, 0, 0.5) as at Γ. Here k is in the reciprocal axes of the conventional cell.", "In HSE06, G₀W₀'s two edge states lie 7.46 eV apart. With bare exact exchange in place of HSE06's exchange and correlation they would lie 16.2 eV apart, so screening takes back 6.5 eV. The quasiparticles' weights Z are 0.83 at the top and 0.89 at the bottom.", "Convergence: 8 k-points, with the screening and the empty bands cut off at 100 eV, give an unconverged 9.11 eV. Extrapolating the mesh, from 4 and 8 points, changes that by −0.01 eV. Extrapolating the basis, by runs with harder PAW files and cutoffs of up to 260 eV on a coarser mesh, from r²SCAN, and by a remainder that is fitted to higher cutoffs in small cells, changes it by +0.59 eV. The numerical error is about ±0.09 eV, mostly from the basis.", "Spin–orbit coupling changes r²SCAN's gap by under 0.02 eV."], "on_the_method": {"caveats": ["The numerical error is about ±0.09 eV, mostly from the basis."], "uncertainty_of_the_calculation": {"band gap": "0.09 eV"}}}, "run_times": {"this_calculation": ["G₀W₀@HSE06 quasiparticle energies with their ground state (56 atoms, 4 k-points, 1,967 bands, 100 eV screening cutoff): 3.7 min on 16 vCPUs (Intel Xeon).", "G₀W₀@HSE06 quasiparticle energies with their ground state (56 atoms, 8 k-points, 1,967 bands, 100 eV screening cutoff): 2.9 min on 60 vCPUs (AMD EPYC).", "G₀W₀@r²SCAN quasiparticle energies with their ground state, 2 runs (56 atoms, 2 k-points): 24 s (1,967 bands, 100 eV screening cutoff) and 47 s (2,103 bands, 105 eV screening cutoff) on 16 vCPUs (AMD EPYC).", "G₀W₀@r²SCAN quasiparticle energies with their ground state, 2 runs (56 atoms, 2 k-points): 3.3 min (3,972 bands, 165 eV screening cutoff) and 18 min (7,684 bands, 260 eV screening cutoff) on 60 vCPUs (Intel Xeon).", "r²SCAN single point with band energies, 2 runs (56 atoms, 12 k-points): 13 s (bands at 2 k-points) and 17 s (bands at 3 k-points) on 16 vCPUs (AMD EPYC).", "r²SCAN+SOC single point with band energies (56 atoms, 12 k-points, with a search for the band edges over many further k-points): 1.9 min on 16 vCPUs (AMD EPYC).", "Together these used 26 vCPU-hours."]}}